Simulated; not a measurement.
{"formula": "Ca2PbMgTe4", "space_group": "P2/m", "property": "effective masses", "method": {"name": "r²SCAN+rVV10 without spin–orbit coupling or phonons, as the bare bands' conductivity masses, averaged over each edge's carriers at 300 K", "program": "The DFT code and BoltzTraP2 26.3.1", "known_error": "In our tests against HSE06 with spin–orbit coupling, r²SCAN's mean masses were 8% off for the electrons of 12 semiconductors and 13% off for the holes of nine, which were mostly too light."}, "notes": ["A carrier's mass is the harmonic mean over directions.", "The distance to the next band is the least at one k-point, among the states within 0.1 eV of the edge.", "Spin–orbit coupling on its heavy atoms can change the masses markedly.", "Coordinates of k are in the reciprocal axes of the conventional cell.", "The remaining notes are on the crystal's structure and ground state.", "With spin–orbit coupling a gap in r²SCAN+rVV10 is usually too narrow, so it needn't be nearer the real one than the gap without."], "caution": "The crystal's structure or ground state is in some doubt; see the notes after the results.", "values": {"electron_mass_mₑ": 0.36, "electron_masses_by_direction_mₑ": {"at 3° from a": 0.24, "along b": 0.4, "at 3° from the normal to the ab plane": 0.61}, "electron_density_of_states_mass_mₑ": 0.37, "effective_density_of_conduction_states_at_300_K_per_cm3": 5.6e+18, "conduction_bottom_at": "zone-boundary point k = (0.5, 0.5, −0.5)", "distance_to_the_next_conduction_band_eV": 0.39, "hole_mass_mₑ": 1.0, "hole_masses_by_direction_mₑ": {"at 9° from [101]": 0.52, "along b": 1.3, "at 9° from [10−1]": 5.6}, "hole_density_of_states_mass_mₑ": 2.1, "effective_density_of_valence_states_at_300_K_per_cm3": 7.7e+19, "valence_top_at": "zone-boundary point k = (0, 0, 0.5)", "distance_to_the_next_valence_band_eV": 0.18}, "structure": {"cell": {"a": 7.719, "b": 4.45, "c": 7.726, "beta": 109.33}, "sites": [["Ca", "1a", 0, 0, 0], ["Ca", "1f", 0, 0.5, 0.5], ["Pb", "1e", 0.5, 0.5, 0], ["Mg", "1g", 0.5, 0, 0.5], ["Te", "2m", 0.2515, 0, 0.7379], ["Te", "2n", 0.2605, 0.5, 0.2654]], "relaxed_in": "r²SCAN+rVV10", "starting_structure": "a calculated one from the Alexandria database"}, "ground_state": {"method": "r²SCAN+rVV10", "program": "dft", "energy_above_hull_meV_per_atom": 52, "magnetic_order": "none"}, "notes_on_the_results": {"notes": ["The remaining notes are on the crystal's structure and ground state.", "Spin–orbit coupling narrows the gap in r²SCAN+rVV10 little, if at all. In our tests on such compounds of Pb, Bi or Po, that gap was typically 20 to 30% narrower than HSE06's, which may itself be too wide."]}, "run_times": {"this_property": ["r²SCAN+rVV10 single point with band energies, 5 runs (8 atoms, 36 k-points): from 8 s (bands at 262 k-points) to 23 s (bands at 320 k-points) on 16 vCPUs, summing to 70 s.", "r²SCAN+rVV10 single point with band energies, 2 runs (8 atoms, 36 k-points): 9 s (bands at 1 k-point) and 19 s (bands at 52 k-points) on 4 vCPUs (Intel Xeon).", "BoltzTraP2, band interpolation and Boltzmann transport (8 atoms, 5 bands, 637 irreducible k-points): 29 s on 4 vCPUs (AMD EPYC).", "Together these used 22 vCPU-minutes."]}}